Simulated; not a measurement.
{"material": "P6/mmm LaCu₂(0001) on Pm-3m VIr₃(110)", "family": "joints between two conductors", "design": {"substrate": "VIr3", "film": "LaCu2", "fit": 1}, "method": "One abrupt interface between two stoichiometric slabs in vacuum, at 0 K, with the film strained to the substrate. Indices are on the axes of each space group's standard setting. Each crystal was relaxed beforehand in r²SCAN+rVV10 in VASP. The learned potential PET-MAD ranked its faces and endings, and with D3 chose the arrangement, and but for magnetic metals and some other magnets set the film's thinning and inner displacements and each slab's far face, which DFT holds as they are. r²SCAN+rVV10 in our DFT code (PAW, 480 eV, dipole correction) relaxed up to 6 Å on each side of the interface, and the same atoms of each slab alone, for up to three pairs of endings. The values are those of the pair with the highest work of separation less the cost of its two cuts, which is the potential's less what the bare slabs gain in DFT.", "check_against_measurements": {"summary": "The works were compared with published values for 30 pairs. The 6 pairs of solid elements, whose values rest on estimated surface energies, were 0.27 J/m² off (root mean square), but the 24 of a metal on a carbide, nitride or boride, mostly measured as liquid drops and then raised by 28% (the median by which the solid metals' calculated surface energies exceed their liquids' measured surface tensions), were 1.3 J/m² too high on average, and their differences hardly beat predicting none (1.15 against 1.26 J/m²). The work functions of 41 faces, nearly all of elements, were 0.31 eV off, and 0.11 eV too low on average. Works between other compounds, and the distance, are unchecked. About a fifth of the library was added after this comparison: most of its magnets, ordered alloys and semimetals, every crystal of over 24 atoms, and those with Pr, Nd or a noble gas.", "properties": {"work of separation": {"bar": "missed, with an error in a change of 1.18 J/m², against a bar of 0.45 and 1.44 for predicting no change", "least_change_taken_as_resolved": "1.45 J/m²"}, "contact potential": {"bar": "missed, with an error in a change of 0.41 eV, against a bar of 0.30 and 0.82 for predicting no change", "least_change_taken_as_resolved": "0.45 eV"}}}, "warnings": ["Nothing tests how far the two crystals would react in time, or whether this interface could be grown. Other faces, endings or oxygen contents can give very different values."], "caution": "Some of these results are doubtful; see the notes after them.", "substrate": {"formula": "VIr3", "space_group": "Pm-3m", "lattice_lengths_A": [3.8, 3.8, 3.8], "face": "(110)", "cells_in_the_ending": 1, "outer_planes_before_relaxing": "Ir₂, VIr at 1.3 Å, Ir₂ at 2.7 Å", "on_the_relaxed_bare_face": "each element's outermost atom lies at a depth of 0.0 Å for Ir and 1.1 Å for V", "bare_work_function_eV": 4.73}, "film": {"formula": "LaCu2", "space_group": "P6/mmm", "lattice_lengths_A": [4.283, 4.283, 3.848], "face": "(0001)", "cells_in_the_ending": 1, "outer_planes_before_relaxing": "Cu₂, La at 1.9 Å", "on_the_relaxed_bare_face": "each element's outermost atom lies at a depth of 0.0 Å for Cu and 1.7 Å for La", "note": "The lattice lengths are the unstrained crystal's, and the bare levels the strained film's.", "bare_work_function_eV": 4.34}, "fit": "5 cells of LaCu₂(0001) on 4 of VIr₃(110), with [1-100] along [001], in 81.7 Å² and 125 atoms; the film is strained by +2.4% and +0.4% in the plane and −2.1% along its normal", "values": {"work_of_separation_J_per_m2": 4.65, "shortest_distance_across_A": 2.49, "contact_potential_eV": -0.39}, "standard_errors": {}, "definitions": {"work_of_separation_J_per_m2": "The energy to part the interface into two relaxed slabs, with the film still strained.", "shortest_distance_across_A": "The shortest distance between an atom of the substrate and one of the film.", "contact_potential_eV": "The film's work function less the substrate's, on the bare faces that join."}, "search": ["the learned potential PET-MAD, with D3's dispersion, relaxed 32 placings of 4 pairs of endings, and has a work of separation of 4.83 J/m² for this one", "VIr₃ ends, before relaxing and in one cell of its face, in Ir₂, VIr at 1.3 Å, Ir₂ at 2.7 Å", "LaCu₂ ends, before relaxing and in one cell of its face, in Cu₂, La at 1.9 Å"], "other_endings": ["in the same DFT with VIr₃ ending in VIr, Ir₂ at 1.3 Å, VIr at 2.7 Å, which ranks 0.34 J/m² behind: contact potential +0.01 eV and work of separation 4.30 J/m², with a bare work function of 4.33 eV for VIr₃ and Cu–Ir nearest across (its joined cell's furthest atom, of Cu, moved 1.64 Å; less sure, for a rearranged joined cell and a slab that may have changed form)", "in the same DFT with LaCu₂ ending in La, Cu₂ at 1.9 Å, which ranks 0.74 J/m² behind: contact potential −2.00 eV and work of separation 3.90 J/m², with a bare work function of 2.73 eV for LaCu₂ and La–Ir nearest across (its joined cell's furthest atom, of V, moved 0.24 Å)"], "bonding": "shortest distance across 2.49 Å (Cu–Ir, the film's atom first); contacts within 1.17 times their covalent radii and 0.7 Å of both atoms' shortest: Cu–Ir 46.5 per nm² at 2.49–2.69 Å, Cu–V 4.9 per nm² at 2.53 Å, La–Ir 2.4 per nm² at 3.21 Å", "structure": {"cell_A": [[-7.599, 0.0, 0.0], [-3.8, -10.747, 0.0], [0.0, 0.0, 35.84]], "symbols": "V Ir Ir Ir V Ir Ir Ir V Ir Ir Ir V Ir Ir Ir V Ir Ir Ir V Ir Ir Ir V Ir Ir Ir V Ir Ir Ir V Ir Ir Ir V Ir Ir Ir V Ir Ir Ir V Ir Ir Ir V Ir Ir Ir V Ir Ir Ir V Ir Ir Ir V Ir Ir Ir V Ir Ir Ir V Ir Ir Ir V Ir Ir Ir V Ir Ir Ir La Cu Cu La Cu Cu La Cu Cu La Cu Cu La Cu Cu La Cu Cu La Cu Cu La Cu Cu La Cu Cu La Cu Cu La Cu Cu La Cu Cu La Cu Cu La Cu Cu La Cu Cu", "substrate_atoms": 80, "positions_from_the_learned_potential_A": [[-7.6, -2.68, 6.87], [-7.6, -5.38, 6.78], [-5.7, -1.35, 7.91], [-5.7, -4.02, 7.91], [-7.6, -5.37, 9.34], [-7.6, -2.69, 9.33], [-5.7, -4.03, 10.67], [-5.7, -1.34, 10.67], [-7.6, -2.69, 12.02], [-7.6, -5.37, 12.02], [-5.7, -1.34, 13.36], [-5.7, -4.03, 13.36], [-7.6, -5.37, 14.73], [-7.6, -2.68, 14.69], [-5.7, -4.03, 16.03], [-5.7, -1.33, 16.03], [-7.6, -2.69, 17.4], [-7.6, -5.37, 17.36], [-5.7, -1.36, 18.72], [-5.7, -4.0, 18.71], [-3.8, -2.68, 6.87], [-3.8, -5.38, 6.78], [-1.9, -1.35, 7.91], [-1.9, -4.02, 7.91], [-3.8, -5.37, 9.34], [-3.8, -2.69, 9.33], [-1.9, -4.03, 10.67], [-1.9, -1.34, 10.67], [-3.8, -2.69, 12.02], [-3.8, -5.37, 12.02], [-1.9, -1.34, 13.36], [-1.9, -4.03, 13.36], [-3.8, -5.38, 14.73], [-3.8, -2.69, 14.69], [-1.9, -4.04, 16.02], [-1.9, -1.33, 16.04], [-3.79, -2.69, 17.4], [-3.8, -5.37, 17.36], [-1.9, -1.37, 18.78], [-1.9, -4.0, 18.72], [-7.6, -8.06, 6.87], [-3.8, -0.0, 6.78], [-5.7, -6.73, 7.91], [-5.7, -9.4, 7.91], [-7.6, -10.75, 9.34], [-7.6, -8.06, 9.33], [-5.7, -9.41, 10.67], [-5.7, -6.72, 10.67], [-7.6, -8.06, 12.02], [-7.6, -10.75, 12.02], [-5.7, -6.72, 13.36], [-5.7, -9.4, 13.36], [-7.6, -10.75, 14.73], [-7.6, -8.06, 14.69], [-5.7, -9.41, 16.04], [-5.7, -6.7, 16.02], [-7.59, -8.06, 17.4], [-7.59, -10.75, 17.35], [-5.7, -6.74, 18.72], [-5.7, -9.37, 18.78], [-3.8, -8.06, 6.87], [-0.0, -0.0, 6.78], [-9.5, -6.73, 7.91], [-9.5, -9.4, 7.91], [-11.4, -10.75, 9.34], [-3.8, -8.06, 9.33], [-9.5, -9.41, 10.67], [-9.5, -6.72, 10.67], [-3.8, -8.06, 12.02], [-3.8, -10.75, 12.02], [-9.5, -6.72, 13.36], [-9.5, -9.4, 13.36], [-7.6, -0.0, 14.73], [-3.8, -8.06, 14.69], [-9.5, -9.42, 16.03], [-9.5, -6.71, 16.03], [-3.8, -8.06, 17.4], [-3.81, -10.75, 17.35], [-9.5, -6.74, 18.71], [-9.5, -9.38, 18.71], [-5.69, -6.46, 29.06], [-8.23, -6.46, 27.47], [-6.95, -8.61, 27.46], [-5.7, -6.46, 25.55], [-8.26, -6.47, 23.41], [-6.97, -8.62, 23.83], [-5.69, -6.9, 21.85], [-7.6, -5.38, 19.97], [-7.61, -8.06, 19.93], [-9.49, -8.61, 29.06], [-4.43, -8.61, 27.47], [-6.95, -0.01, 27.46], [-9.5, -8.61, 25.55], [-4.41, -8.62, 23.82], [-7.0, -0.01, 23.95], [-9.49, -9.07, 21.94], [-3.79, -8.07, 19.93], [-7.51, -0.0, 19.91], [-5.69, -2.16, 29.06], [-8.23, -2.16, 27.47], [-6.95, -4.31, 27.46], [-5.7, -2.17, 25.55], [-8.22, -2.15, 23.82], [-6.93, -4.3, 23.41], [-5.69, -1.69, 21.93], [-7.59, -2.68, 19.93], [-5.71, -4.25, 21.17], [-1.89, -0.01, 29.06], [-4.43, -0.01, 27.47], [-3.15, -2.16, 27.46], [-1.9, -0.02, 25.55], [-4.39, -0.01, 23.96], [-3.17, -2.15, 23.83], [-1.89, -0.01, 21.85], [-7.68, -10.74, 19.91], [-3.81, -2.69, 19.93], [-1.89, -4.31, 29.06], [-4.43, -4.31, 27.47], [-3.15, -6.46, 27.46], [-1.9, -4.31, 25.55], [-4.46, -4.31, 23.4], [-3.13, -6.46, 23.41], [-1.9, -3.87, 21.85], [-3.8, -5.36, 19.97], [-9.51, -6.52, 21.17]], "relaxed_positions_A": [[-7.6, -2.68, 6.87], [-7.6, -5.38, 6.78], [-5.7, -1.35, 7.91], [-5.7, -4.02, 7.91], [-7.6, -5.37, 9.34], [-7.6, -2.69, 9.33], [-5.7, -4.03, 10.67], [-5.7, -1.34, 10.67], [-7.6, -2.69, 12.02], [-7.6, -5.37, 12.02], [-5.7, -1.34, 13.36], [-5.7, -4.03, 13.36], [-7.6, -5.37, 14.76], [-7.6, -2.68, 14.68], [-5.69, -4.03, 16.01], [-5.7, -1.34, 16.02], [-7.61, -2.7, 17.43], [-7.6, -5.37, 17.35], [-5.69, -1.35, 18.72], [-5.71, -4.0, 18.69], [-3.8, -2.68, 6.87], [-3.8, -5.38, 6.78], [-1.9, -1.35, 7.91], [-1.9, -4.02, 7.91], [-3.8, -5.37, 9.34], [-3.8, -2.69, 9.33], [-1.9, -4.03, 10.67], [-1.9, -1.34, 10.67], [-3.8, -2.69, 12.02], [-3.8, -5.37, 12.02], [-1.9, -1.34, 13.36], [-1.9, -4.03, 13.36], [-3.8, -5.37, 14.76], [-3.8, -2.68, 14.67], [-1.9, -4.04, 16.01], [-1.9, -1.34, 16.03], [-3.79, -2.69, 17.43], [-3.8, -5.37, 17.35], [-1.9, -1.38, 18.77], [-1.9, -4.01, 18.71], [-7.6, -8.06, 6.87], [-3.8, -0.0, 6.78], [-5.7, -6.73, 7.91], [-5.7, -9.4, 7.91], [-7.6, -10.75, 9.34], [-7.6, -8.06, 9.33], [-5.7, -9.41, 10.67], [-5.7, -6.72, 10.67], [-7.6, -8.06, 12.02], [-7.6, -10.75, 12.02], [-5.7, -6.72, 13.36], [-5.7, -9.4, 13.36], [-7.6, -10.75, 14.76], [-7.6, -8.06, 14.68], [-5.69, -9.41, 16.03], [-5.7, -6.71, 16.01], [-7.59, -8.05, 17.43], [-7.59, -10.75, 17.36], [-5.69, -6.74, 18.71], [-5.7, -9.37, 18.77], [-3.8, -8.06, 6.87], [-0.0, -0.0, 6.78], [-9.5, -6.73, 7.91], [-9.5, -9.4, 7.91], [-11.4, -10.75, 9.34], [-3.8, -8.06, 9.33], [-9.5, -9.41, 10.67], [-9.5, -6.72, 10.67], [-3.8, -8.06, 12.02], [-3.8, -10.75, 12.02], [-9.5, -6.72, 13.36], [-9.5, -9.4, 13.36], [-7.6, -0.0, 14.76], [-3.8, -8.06, 14.67], [-9.5, -9.41, 16.02], [-9.5, -6.71, 16.01], [-3.81, -8.05, 17.43], [-3.81, -10.75, 17.36], [-9.49, -6.75, 18.68], [-9.51, -9.4, 18.72], [-5.69, -6.46, 29.24], [-8.23, -6.45, 27.65], [-6.95, -8.6, 27.64], [-5.7, -6.46, 25.73], [-8.28, -6.46, 23.5], [-6.99, -8.6, 23.94], [-5.71, -6.85, 21.92], [-7.6, -5.38, 19.98], [-7.61, -8.06, 19.96], [-9.49, -8.61, 29.24], [-4.43, -8.6, 27.65], [-6.95, -0.01, 27.64], [-9.5, -8.61, 25.73], [-4.42, -8.6, 23.93], [-7.01, -0.01, 24.07], [-9.5, -9.07, 22.03], [-3.79, -8.06, 19.96], [-7.53, -0.01, 19.93], [-5.69, -2.16, 29.24], [-8.23, -2.16, 27.65], [-6.95, -4.31, 27.64], [-5.7, -2.16, 25.73], [-8.21, -2.16, 23.94], [-6.92, -4.31, 23.5], [-5.69, -1.69, 22.03], [-7.59, -2.68, 19.96], [-5.71, -4.21, 21.16], [-1.89, -0.01, 29.24], [-4.43, -0.01, 27.65], [-3.15, -2.16, 27.64], [-1.9, -0.01, 25.73], [-4.38, -0.01, 24.07], [-3.18, -2.16, 23.93], [-1.9, -0.01, 21.96], [-7.67, -10.74, 19.94], [-3.81, -2.69, 19.96], [-1.89, -4.31, 29.24], [-4.43, -4.3, 27.65], [-3.15, -6.45, 27.64], [-1.9, -4.31, 25.73], [-4.47, -4.3, 23.48], [-3.13, -6.46, 23.48], [-1.88, -3.91, 21.92], [-3.8, -5.37, 19.99], [-9.49, -6.55, 21.16]], "largest_force_eV_per_A": 0.022}, "notes_on_the_results": {"warnings": ["The joined cell has rearranged, moving an atom of Cu in LaCu₂ by 1.6 Å, and another search could end elsewhere.", "In the joined cell, through much of the slab of LaCu₂, some distances between neighbours have changed by about 0.3 Å beyond any strain, so it may no longer have the structure that is named."]}, "run_times": ["structure search with the learned potential PET-MAD and D3 (125 atoms): 226 s on 16 vCPUs (Intel Xeon).", "r²SCAN+rVV10 relaxation of a slab in our DFT code, 4 runs (45 to 125 atoms): 136 to 3,153 s each on 16 vCPUs (Intel Xeon).", "r²SCAN+rVV10 single point of a slab in our DFT code, 2 runs (125 atoms): 1,490 to 1,884 s each on 60 vCPUs (Intel Xeon).", "r²SCAN+rVV10 relaxation of a slab in our DFT code, 3 runs (80 to 125 atoms): 79 to 785 s each on 16 vCPUs (Intel Xeon).", "r²SCAN+rVV10 single point of a slab in our DFT code, 2 runs (80 atoms): 188 to 349 s each on 16 vCPUs (AMD EPYC, Intel Xeon).", "r²SCAN+rVV10 single point of a slab in our DFT code, 2 runs (45 atoms): 415 to 454 s each on 16 vCPUs (Intel Xeon).", "r²SCAN+rVV10 single point of a slab in our DFT code (125 atoms): 371 s on 60 vCPUs (Intel Xeon)."]}